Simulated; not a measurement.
{"subject": "Diffusion of one W adatom on one layer of pseudomorphic Cu on Ru(0001)", "series": ["Adatoms on one layer of pseudomorphic Cu on Ru(0001), in which the adatom changes", "W adatoms on Ru(0001), with a pseudomorphic cap beneath them, in which the cap changes"], "substrate": "The cell has Cu₁₆Ru₄₈ and one adatom, in 10.79 × 10.79 Å at 60°, and is 21.9 Å high. It was cut from the hcp crystal (a = 2.697 Å in r²SCAN+rVV10, and r²SCAN+rVV10's c/a of 1.577), with close-packed rows along x, and its lowest 32 atoms are held. The added element's arrangement is a chosen model, begun on the sites that continue the metal's own stacking, and wasn't compared with others, such as mixed, clustered or misfitted ones. The clean slab was relaxed in each semilocal method, also from one random shake, which found nothing lower by over 0.02 eV. No other reconstruction was tried, whatever the real face does.", "method": {"r²SCAN+rVV10": "Plane-wave PAW in the DFT code, with a cutoff of 450 eV (the middle of a smooth one), 3 × 3 k-points centred on Γ, Gaussian smearing of 0.15 eV extrapolated to zero, and a dipole correction. Sites and saddles were run without spin, unless a test of each found a lower magnetic state. Each site and saddle is converged to 0.03 eV/Å on DFT's own forces, and each saddle's DFT curvature along its path is negative or nearly zero, unless a doubt says otherwise. Forces had an SCF tolerance of 1e-6 eV an atom, which is looser than the default. Each energy had the default, and the program's search for lower electronic states.", "PBEsol": "Converged in the same way at its own lattice constant (-0.2%), with a cutoff of 420 eV. Its points began at r²SCAN+rVV10's, and it had no search of its own for other sites or paths.", "RPBE": "Converged in the same way at its own lattice constant (+1.4%), with a cutoff of 420 eV. Its points began at r²SCAN+rVV10's, and it had no search of its own for other sites or paths.", "search": "The learned potential PET-MAD-S v1.6.0 and then PET-OMAD-S v1.0.0, corrected to this case's 7 r²SCAN+rVV10 points, proposed the structures. From 6 unlike places it found 1 site and traced 1 path between sites. Exchange with the surface's atoms isn't covered. Every energy here is DFT's, but which sites a saddle joins, and the stability of each point in other directions, rest on that corrected potential.", "left_out": "The energies have no zero-point or thermal part, and no spin–orbit coupling. The cell is neutral, and the surface has no defects but those named."}, "known_errors": ["No measurement on a strained, capped, alloyed or partly covered metal was compared. Against 87 measured barriers on flat faces, mostly of metals, r²SCAN+rVV10's median error is 26% (0.08 eV), more often too high than too low, which misses our mark of 20%. Between cases that share an adatom or a substrate and differ by over 0.1 eV, it has the right order in 169 of 186 pairs, with a mean error of 47% of the mean difference. The measurements have errors too, and those of different laboratories sometimes differ severalfold. On the 67 that all three have, the median errors are 25% in r²SCAN+rVV10, 26% in PBEsol and 19% in RPBE.", "Against 26 measured adsorption energies of metal atoms, nearly all on metals, r²SCAN+rVV10's median error is 26% (0.53 eV; always guessing the measured median gives 15%), and it binds too strongly in 21. That misses our mark of 10%.", "A harder search from other starts, begun on another potential, was made for 24 random cases of this sort. It changed none of 31 barriers by over 0.03 eV, and 2 more had a value in only one of the searches. Rearranged structures are only met by chance, and it met one over 0.1 eV below the usual search's lowest in 1 of those cases. In one its lowest site was 1.6 eV (20%) higher.", "In 15 random cases on flat metals, two more layers with a finer k-mesh and more vacuum changed barriers by a mean of 0.01 eV (2% of their mean size) and at most 0.03 eV, and adsorption energies by a mean of 0.04 eV (1% or less of their mean size) and at most 0.14 eV. In 1 case the larger cell gave no barrier. In one more the two cells' lowest sites were unlike structures, 2.8 eV apart.", "In 11 random cases on flat metals, a wider cell changed barriers by a mean of 0.01 eV (3% of their mean size) and at most 0.07 eV, and adsorption energies by a mean of 0.04 eV (1% of their mean size) and at most 0.11 eV. In one more the two cells' lowest sites were unlike structures, 1.1 eV apart."], "meanings": "An adsorption energy is from the clean slab and the free atom, and is negative where the atom binds. A barrier for hopping is the highest saddle on the lowest route that was found from the adatom's lowest site to a copy of it, less that site's energy. A structure counts as rearranged, and not as a site, if an atom of the slab has left its place, or if the adatom lies over 2 Å below where it would touch the slab from above (by covalent radii).", "doubts": ["Some of these results are doubtful; see the notes after them."], "energies_eV": {"adsorption energy": {"r²SCAN+rVV10": -4.939, "PBEsol": -5.753, "RPBE": -4.061}, "adsorption energy in the rearranged structure": {"r²SCAN+rVV10": -6.875}}, "not_found": ["r²SCAN+rVV10 has no barrier for hopping in the easiest direction, as the paths that were tried lead down into a rearranged structure."], "agreement_between_methods": ["The adsorption energy spans 1.692 eV among these 3 methods, or 34% of their mean size.", "They agree on the sign of each energy that more than one of them gives."], "sites_and_saddles_in_r²SCAN+rVV10": {"lowest site": {"nearest_neighbours_A": "1 Ru at 2.24, 3 Cu at 2.35", "height_over_the_clean_slab's_outermost_atom_A": 0.18, "most_displaced_atom_of_the_slab": "Cu, by 0.81 Å", "adatom's_Bader_charge_e": 0.7, "adatom's_Hirshfeld_moment_muB": 0.0, "change_in_the_work_function_eV": 0.16, "atoms_around_the_adatom_A": "W 0.00 0.00 0.00; Ru 0.00 0.00 -2.24; Cu 0.00 2.35 -0.01; Cu 2.03 -1.18 -0.01; Cu -2.03 -1.17 -0.01; Cu 2.51 1.45 -0.10; Cu 0.00 -2.90 -0.10; Cu -2.51 1.45 -0.10; Ru 2.69 0.00 -2.26; Ru 1.35 2.33 -2.26; Ru 1.34 -2.34 -2.26; Ru -1.36 2.33 -2.26; Ru -1.35 -2.34 -2.26; Ru -2.70 0.00 -2.26"}, "rearranged structure": {"energy_over_the_lowest_site_eV": -1.936, "nearest_neighbours_A": "1 Ru at 2.48, 2 Ru at 2.50, 1 Cu at 2.53, 2 Cu at 2.72, 2 Cu at 2.73, 2 Cu at 2.79", "height_over_the_clean_slab's_outermost_atom_A": -0.14, "most_displaced_atom_of_the_slab": "Cu, by 2.43 Å, with its neighbours 2 Cu at 2.36, 1 W at 2.53 Å", "adatom's_Bader_charge_e": 0.62, "adatom's_Hirshfeld_moment_muB": 0.0, "change_in_the_work_function_eV": -0.14, "atoms_around_the_adatom_A": "W 0.00 0.00 0.00; Ru 0.00 -1.58 -1.91; Ru 1.39 0.80 -1.92; Ru -1.39 0.80 -1.92; Cu 0.00 -1.66 1.90; Cu 1.36 2.36 0.17; Cu -1.36 2.36 0.17; Cu 2.73 0.00 0.19; Cu -2.73 0.00 0.19; Cu -1.45 -2.37 0.18; Cu 1.45 -2.37 0.18; Ru -2.70 -1.55 -1.94; Ru 2.70 -1.55 -1.94; Ru 0.00 3.12 -1.94; Ru 0.00 0.01 -4.01"}}, "clean_surface": {"work_function_eV": {"r²SCAN+rVV10": 4.68, "PBEsol": 4.7, "RPBE": 4.39}, "top_layer's_d_band_centre_from_the_Fermi_level_eV": {"r²SCAN+rVV10": {"Cu": -2.45}}}, "free_atom": {"moment_muB": {"r²SCAN+rVV10": 6.0, "PBEsol": 6.0, "RPBE": 6.0}, "note": "Each is that method's lowest state, while the real atom has 4 unpaired electrons (by ASE's table)."}, "notes_on_the_results": {"doubts": ["The search met a structure in which the atom has gone beneath the surface, or displaced or reacted with its atoms, and which is 1.94 eV lower in r²SCAN+rVV10. So any barriers are those of a metastable adatom, and the barrier to that structure, which wasn't calculated, may be lower.", "At the lowest site the atom lies at least partly within the top layer, so it is no ordinary adatom, and a hop's barrier includes its climb out."]}, "run_times": ["r²SCAN+rVV10 relaxation of a bulk metal in the DFT code (2 atoms): 12 s on 8 vCPUs (AMD EPYC).", "r²SCAN+rVV10 relaxation of a clean slab (64 atoms): 376 s on 16 vCPUs (AMD EPYC).", "search for sites and paths on the learned potential PET-MAD-S v1.6.0 (65 atoms): 247 s on 8 vCPUs (AMD EPYC).", "r²SCAN+rVV10 single points that steer the search in the DFT code, 2 runs (65 atoms): 68 to 296 s each on 16 vCPUs (Intel Xeon 6975P-C).", "search for sites and paths on the learned potential PET-OMAD-S v1.0.0, corrected to the DFT points so far, 3 runs (65 atoms): 84 to 205 s each on 8 vCPUs (AMD EPYC).", "r²SCAN+rVV10 points that settle a minimum, and its search for lower states, in the DFT code, 2 runs (65 atoms): 637 to 946 s each on 16 vCPUs (AMD EPYC 9755, Intel Xeon).", "r²SCAN+rVV10 single point of a clean slab, with the search for lower states, in the DFT code (64 atoms): 408 s on 16 vCPUs (AMD EPYC).", "r²SCAN+rVV10 states of a free atom in the DFT code (1 atoms): 31 s on 8 vCPUs (AMD EPYC).", "PBEsol relaxation of a bulk metal in the DFT code (2 atoms): 8 s on 8 vCPUs (AMD EPYC).", "PBEsol relaxation of a clean slab, 2 runs (64 atoms): 15 to 190 s each on 16 vCPUs (AMD EPYC).", "PBEsol single point of a clean slab, with the search for lower states, in the DFT code (64 atoms): 226 s on 16 vCPUs (AMD EPYC).", "PBEsol states of a free atom in the DFT code (1 atoms): 13 s on 8 vCPUs (AMD EPYC).", "PBEsol points that settle a minimum, and its search for lower states, in the DFT code (65 atoms): 445 s on 16 vCPUs (Intel Xeon).", "RPBE relaxation of a bulk metal in the DFT code (2 atoms): 8 s on 8 vCPUs (AMD EPYC).", "RPBE relaxation of a clean slab, 2 runs (64 atoms): 28 to 202 s each on 16 vCPUs (AMD EPYC).", "RPBE single point of a clean slab, with the search for lower states, in the DFT code (64 atoms): 205 s on 16 vCPUs (AMD EPYC).", "RPBE states of a free atom in the DFT code (1 atoms): 13 s on 8 vCPUs (AMD EPYC).", "RPBE points that settle a minimum, and its search for lower states, in the DFT code (65 atoms): 813 s on 16 vCPUs (Intel Xeon)."]}